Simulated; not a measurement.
{"formula": "PdBrF", "space_group": "R-3m", "property": "spin–orbit splittings at the band edges", "method": {"name": "r²SCAN with spin–orbit coupling", "program": "dft", "known_error": "In our tests on 11 semiconductors with no atom heavier than tellurium, r²SCAN's split-off energies were typically 5% under the measured ones (in Carrier and Wei, arXiv:cond-mat/0403409), while its gaps are usually too narrow, and its spin splittings have had only one test against measurement (Sakano et al., arXiv:1205.3005)."}, "notes": ["The bands, and so the gap, were made self-consistent with spin–orbit coupling, with no atom moved.", "The crystal has an inversion, which with time reversal keeps every level twofold, so no band's spins are split.", "The remaining notes are on the crystal's structure and ground state.", "Another structure of this formula may hold other molecules, as an isomer does, and then isn't a form of the same compound."], "caution": "The crystal's structure or ground state is in some doubt; see the notes after the results.", "structure": {"cell": {"a": 12.116, "c": 9.039}, "sites": [["Pd", "18h", 0.0906, 0.9094, 0.8599], ["Br", "18h", 0.0928, 0.9072, 0.2949], ["F", "18f", 0.2441, 0, 0]], "relaxed_in": "r²SCAN+rVV10", "starting_structure": "a calculated one, made by putting other elements into a structure from the Materials Project or the Crystallography Open Database and relaxing it with the learned potential PET-OMat"}, "values": {"r²SCAN_gap_without_the_coupling_eV": 0.9, "r²SCAN_gap_with_the_coupling_eV": 0.82, "valence_top_at": "Γ", "conduction_bottom_at": "Γ", "valence_spin_splitting_meV": 0, "valence_spin_splitting_coefficient_α_eV_Å": 0, "conduction_spin_splitting_meV": 0, "conduction_spin_splitting_coefficient_α_eV_Å": 0}, "ground_state": {"method": "r²SCAN+rVV10", "program": "dft", "energy_above_hull_meV_per_atom": 64, "magnetic_order": "none"}, "notes_on_the_results": {"notes": ["Without the coupling, neither edge is a threefold level that lies clear of the other bands, so no split-off energy is given.", "The remaining notes are on the crystal's structure and ground state.", "Started from a learned potential's guess instead, DFT relaxes the crystal into another form, with space group R-3m and 23.42 Å³ per atom, which is 16 meV per atom lower.", "Another structure of this formula, one from our own calculations in space group P3m1, lies 33 meV per atom below the crystal.", "In our tests on crystals of molecules, so narrow a gap in r²SCAN+rVV10 was typically 25 to 40% narrower than HSE06's."]}, "run_times": {"this_property": ["r²SCAN single point, 2 runs (18 atoms): 12 s (3×3×3 k-mesh) and 22 s (100 k-points) on 4 vCPUs (Intel Xeon).", "r²SCAN single point with band energies (18 atoms, 4×4×4 k-mesh, bands at 63 k-points): 26 s on 16 vCPUs (Intel Xeon).", "r²SCAN single point with band energies (18 atoms, 4×4×4 k-mesh, bands at 22 k-points): 30 s on 4 vCPUs (Intel Xeon).", "r²SCAN+SOC single point with band energies (18 atoms, 54 k-points, with a search for the band edges over many further k-points): 39 s on 16 vCPUs (Intel Xeon).", "Together these used 22 vCPU-minutes."]}}